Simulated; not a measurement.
{"formula": "Sr2O(CN2)", "space_group": "R-3m", "property": "point defect", "of": {"defect": "interstitial Sr"}, "method": {"name": "r²SCAN supercell at one k-point, searched from several starting structures in PBEsol, relaxed in VASP, given its energies by single points in our DFT code, corrected for its size, and set against HSE06's band edges", "program": "VASP 6.6.1 for the supercells' structures, with our DFT code for their energies, our DFT code for the band edges and the permittivity, and pydefect 0.10.1 for the correction", "known_error": "This sort of defect wasn't checked systematically, but donors' levels deeper than 0.1 eV were 0.4 eV from measured ones on average, and anion vacancies' 0.6 eV; formation energies were 0.5 eV off for Schottky and Frenkel pairs, nearly all in halides, and a like calculation of neutral oxygen vacancies was 0.8 eV off. All those tests but the oxygen vacancies' had VASP's energies for the supercells, and not our DFT code's. The cells weren't relaxed again in our DFT code, which would usually change the energies only slightly. A capture's relaxation and emission peak are more sensitive to that."}, "notes": ["Charges from +2 to −4 were calculated, in a supercell of 48 atoms whose images lie 9.9 Å apart. There, at one mean-value k-point, away from Γ, VASP relaxed 15 defect structures with PBEsol, and then, with r²SCAN, the best at each charge that the defect held. A relaxation stops, often at its first step in the second functional, once it is predicted to gain under 4 meV more in the first or 8 meV in the second, and that gain is counted. One that runs out of steps may have up to 50 meV left. The size correction (after Kumagai and Oba) uses a static permittivity of 10.6 to 11.8 by axis.", "Only its likeliest places were calculated, so a lower one may have been missed. Only the nearest neighbours are listed, so longer bonds may be left out. HSE06 often makes so wide a gap too narrow, by a few tenths of an eV or, in the widest, by over 2 eV, so levels may lie further from one edge or both than is given, and one just inside the true gap may be missed. The edges' error also passes into the formation energies of charged states, and of those with a shallow or localised carrier.", "The remaining notes are on the crystal's structure and ground state.", "The gap in r²SCAN is typically 20 to 30% too narrow, by our tests."], "caution": "Some of these results are doubtful; see the notes after them.", "values": {"host_band_gap_eV": 4.91, "stable_charges": [2, 1, 0], "further_charges_may_be_stable": true, "transition_levels": [{"charges": "+2/+1", "above_valence_band_eV": 2.89, "below_conduction_band_eV": 2.03}, {"charges": "+1/0", "above_valence_band_eV": 3.42, "below_conduction_band_eV": 1.49}], "formation_energy_with_fermi_level_at_valence_band_top_eV": {"+2": -3.42, "+1": -0.53, "0": 2.89}, "formation_energy_with_fermi_level_in_mid_gap_eV": 1.5, "growth_for_these_energies": {"favours_the_defect": "most", "chemical_potentials_from_elements_at_0_K_eV": {"Sr": -0.12}, "in_equilibrium_with": ["the phases into which the crystal would decompose, in its place", "solid SrCN₂ from the Materials Project", "solid Sr₂C₃ from our own calculations", "solid Sr₂N from the Materials Project"]}, "opposite_growth": {"chemical_potentials_from_elements_at_0_K_eV": {"Sr": -1.87}, "in_equilibrium_with": ["the phases into which the crystal would decompose, in its place", "elemental C", "N₂ gas at 1000 K and 1 bar", "solid SrCN₂ from the Materials Project"], "adds_to_formation_energy_eV": 1.74}, "unpaired_electrons": {"+2": 0, "+1": 1, "0": 0}, "capture_of_a_carrier": {"charge_before": 1, "captures": "hole", "zero_phonon_line_eV": 2.89, "relaxation_energy_eV": 0.65, "mean_phonon_energy_meV": 55, "huang_rhys_factor": null, "classical_barrier_to_nonradiative_capture_eV": null, "emission_peak_if_radiative_eV": 2.24, "emission_width_at_300_K_eV": 0.5}}, "structure": {"cell": {"a": 3.806, "c": 24.217}, "sites": [["Sr", "6c", 0, 0, 0.2268], ["C", "3a", 0, 0, 0], ["O", "3b", 0, 0, 0.5], ["N", "6c", 0, 0, 0.0507]], "relaxed_in": "r²SCAN", "starting_structure": "a calculated one, made by putting other elements into a structure from the Materials Project or the Crystallography Open Database and relaxing it with the learned potential PET-OMat"}, "ground_state": {"method": "r²SCAN", "program": "our DFT code", "energy_above_hull_meV_per_atom": 27, "magnetic_order": "none"}, "notes_on_the_results": {"notes": ["Aligned by the mean electrostatic potential, HSE06's valence-band top lies 0.56 eV below r²SCAN's, and its conduction-band bottom 0.32 eV above r²SCAN's, whose gap is 4.03 eV with the supercell's settings. Unless it is said below, a deep level stays put while those edges move, so its depth changes by that edge's shift.", "The formation energies and levels are from single points in our DFT code with r²SCAN, at the same k-point, on the structures that VASP relaxed: the perfect cell's and the defect's at charges of +2, +1, 0, −1, −2, −3 and −4. The elements' energies are our DFT code's too, as the chemical potentials are. The structures, the spins, the orbitals that decide which states count and the relaxation that follows a capture are VASP's. So are r²SCAN's own gap and band edges above, and the energy by which the perfect crystal traps a carrier, which therefore compares only roughly with the energies here.", "At a charge of +2, it has 3 C at 2.47 Å, 6 N at 2.53 to 2.67 Å and 4 Sr at 3.13 to 3.44 Å. At a charge of +1, with one unpaired electron and 32% of the atoms' spin on one Sr, it has 3 C at 2.49 Å, 6 N at 2.59 to 2.62 Å and 4 Sr at 3.06 to 3.46 Å. At a charge of 0, it has 6 N at 2.36 to 2.68 Å and 3 C at 2.51 to 2.58 Å. At a charge of −1, with one unpaired electron and 65% of the atoms' spin on one C and two N, it has 6 N at 2.42 to 2.71 Å and 3 C at 2.53 to 2.67 Å. At a charge of −2, it has 6 N at 2.42 to 2.70 Å and 3 C at 2.52 to 2.70 Å.", "These energies put the crystal 27 meV per atom above its competing phases of other formulas, which is within the functional's error, so it is taken as level with them, which narrows the chemical potentials' range or fixes them. From its element at 0 K, whatever else that would form, it costs 0.12 eV less.", "At a charge of +1 the defect can capture a hole from the valence-band top, which frees 2.89 eV. The atoms then move, by 2.7 amu^½ Å in mass-weighted distance, and give 0.65 eV to phonons, so the emission peaks at 2.24 eV. Of that relaxation, 0.35 eV is the correction for the cell's size, mostly for the ions' polarisation beyond it. The motion and its forces are only those within the cell. By the forces that set off that motion, the phonons' mean energy is 55 meV. That makes the band 0.45 eV wide at half its height in the cold, and 0.50 eV at 300 K. The classical barrier to capture and the Huang–Rhys factor are too sensitive to the small forces that were left on the initial structure to be given. Any error in HSE06's gap passes into these energies. Stiff modes rule the phonons' mean energy, so a Huang–Rhys factor made from it would be a lower bound. The hole is taken from its band's edge, though by this method it first traps itself in this crystal, by 0.50 eV, which would lower the zero-phonon line by as much. In our tests in GaN, this method's emission peaks were 0.15 to 0.9 eV too low.", "At a charge of −1 or −2 the defect has more electrons than its kind usually holds. The extra electrons may be trapped on the host's atoms beside it, and no run shows whether they would be lower if trapped far away.", "A charge more negative than 0 would be unusual for this defect, and isn't counted. Whether a charge more negative than 0 is stable isn't known, since that turns on an energy that this method can't give.", "These numbers aren't settled, and are only for information. With the Fermi level at the valence-band top, the formation energy came out at 7.28 eV at a charge of −1, 11.68 eV at −2, 16.91 eV at −3 and 22.37 eV at −4. Counted from the valence-band top, the runs put the level (0/−1) at 4.38 eV and the level (−1/−2) at 4.41 eV.", "N₂ and O₂ are taken as no richer than at 1000 K and 1 bar, and all else is at 0 K. With the Fermi level less than 1.71 eV above the valence-band top its energy is below zero, so it would form until it had pushed the Fermi level back."]}, "run_times": {"this_property": ["Our DFT code, r²SCAN single point (6 atoms, 100 k-points): 4 s on 4 vCPUs (AMD EPYC).", "Our DFT code, HSE06 single point with band energies (6 atoms, 50 k-points, bands at 2 k-points): 16 s on 16 vCPUs (AMD EPYC).", "Our DFT code, r²SCAN single point with band energies (6 atoms, 256 k-points, bands at 4 k-points): 6 s on 4 vCPUs (AMD EPYC).", "Our DFT code, r²SCAN DFPT Γ-point phonons, permittivity and Born charges with their ground state (6 atoms, 100 k-points, further k-points of its own for the field's response): 22 s on 4 vCPUs (AMD EPYC).", "pydefect, finite-size charge corrections, 21 runs: 2 to 3 s each on 4 vCPUs, summing to 51 s.", "Our DFT code, r²SCAN single point, 8 runs (1 k-point): from 28 s (49 atoms, charged cell) to 73 s (49 atoms, spin-polarised, charged cell) on 4 vCPUs (Intel Xeon), summing to 6.0 min.", "Its runs, timed or not, include those on the perfect crystal, and any on an element, but not those behind its hull of competing phases."]}}